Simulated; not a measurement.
{"material": "amorphous AlBO₃ on GaN", "family": "amorphous insulators on GaN and silicon carbide", "design": {"channel": "GaN", "host": "Al", "guest": "B", "share": 0.5, "nitrogen": 0}, "what": "one cell of amorphous AlBO₃", "formula": "Al26B26O78", "method": "Quenched from the melt with the learned potential PET-MAD, which also gave the vibrations, and relaxed with its cell in r²SCAN (our DFT code). The gap with vibrations is from one snapshot, so its difference from the gap at rest is noisy. A gap is at Γ. It passes over one filled level for every 20 anions, and up to as many empty ones that are spread over fewer than ten atoms. The optical permittivity is from r²SCAN in VASP.", "check_against_measurements": {"summary": "Barriers for holes were compared with 18 photoemission values from three groups, mostly of simple oxides on GaN. A change of insulator within one group's values was 0.63 eV off, against 1.03 eV for predicting no change, but among the metal oxides alone it was hardly better than predicting no change. Barriers for electrons failed the same check (1.6 eV off, no better than no change), and oxynitrides, the interface's own dipole and the other properties are unchecked.", "properties": {"barrier for holes": {"bar": "missed, with an error in a change of 0.63 eV, where 0.5 was allowed and predicting no change gives 1.03", "least_change_taken_as_resolved": "0.65 eV"}}, "failed": {"barrier for electrons": "an error in a change of 1.63 eV, against a bar of 0.50 and 1.60 for predicting no change"}}, "known_limit": "Against 12 measured cases on GaN and SiC, ten of this method's conduction edges were within about 0.8 eV, as often high as low. MgO's was about 3 eV too low, and that of an oxide of Al and Ti 1.5 eV too high. So a change in the barrier for electrons between insulators was no better than predicting none.", "caveats": ["By our own rule, a cell is partly crystallised if its cations' strongest Bragg peak is over half a perfect crystal's. Glassy ones have 0.15 to 0.4 of it, and some lie between.", "The hybrid's gaps of these glasses can miss those of real films by about 2 eV either way. Silica's is 9.9 eV against a measured 8.9 (Afanas'ev and Stesmans, 2000), and MgO's barriers on GaN are 2.3 eV for holes and 0.1 for electrons, against a measured 1.2 and 2.8 (Supardan and colleagues, 2019)."], "quench_ps": 13.8, "partly_crystallised": false, "density_g_cm3": 2.15, "optical_permittivity_zz": 2.233, "gap_ev": {"r2scan": 4.768, "hse06": 5.873, "dielectric_dependent_pbe0": 8.626, "dielectric_dependent_pbe0_with_vibrations": 8.315}, "cations": {"Al": {"anions_around": 4.385, "median_bond_angstrom": 1.804}, "B": {"anions_around": 3.077, "median_bond_angstrom": 1.375}}, "largest_force_left_ev_angstrom": 0.063, "structure_from_learned_potential": {"lattice_angstrom": [[11.987, 0.0, 0.0], [0.0, 11.987, 0.0], [0.0, 0.0, 11.987]], "sites_fractional": [["O", 0.6545, 0.3156, 0.6053], ["O", 0.6839, 0.6675, 0.4057], ["O", 0.2212, 0.019, 0.1605], ["O", 0.8547, 0.6102, 0.3298], ["Al", 0.6554, 0.9204, 0.5456], ["O", 0.1469, 0.9505, 0.7018], ["O", 0.2496, 0.7782, 0.8284], ["O", 0.9799, 0.0751, 0.6108], ["O", 0.2126, 0.1156, 0.8287], ["Al", 0.9793, 0.6462, 0.5953], ["B", 0.4439, 0.4353, 0.0399], ["B", 0.3986, 0.7186, 0.3325], ["B", 0.0888, 0.4926, 0.1523], ["B", 0.6967, 0.3637, 0.6937], ["Al", 0.7728, 0.4691, 0.8451], ["Al", 0.5176, 0.6163, 0.9093], ["O", 0.1488, 0.5912, 0.1465], ["O", 0.9997, 0.0835, 0.8513], ["Al", 0.8383, 0.3304, 0.4269], ["Al", 0.0534, 0.1938, 0.5411], ["O", 0.952, 0.5107, 0.6316], ["O", 0.1811, 0.9585, 0.439], ["O", 0.4972, 0.4238, 0.4331], ["O", 0.7679, 0.6119, 0.8015], ["Al", 0.0822, 0.0836, 0.7287], ["B", 0.2306, 0.0726, 0.4438], ["O", 0.5162, 0.991, 0.569], ["O", 0.6113, 0.6378, 0.0186], ["O", 0.7016, 0.7132, 0.6424], ["O", 0.327, 0.5016, 0.5544], ["O", 0.267, 0.7918, 0.5728], ["Al", 0.5917, 0.2603, 0.0618], ["O", 0.9934, 0.0065, 0.0997], ["O", 0.558, 0.082, 0.3479], ["B", 0.0029, 0.7642, 0.9491], ["B", 0.251, 0.0492, 0.9157], ["O", 0.7395, 0.4912, 0.9978], ["B", 0.5356, 0.0018, 0.684], ["O", 0.8561, 0.6887, 0.5076], ["O", 0.2631, 0.2465, 0.2092], ["Al", 0.8601, 0.7427, 0.8246], ["B", 0.8087, 0.7571, 0.6052], ["O", 0.5141, 0.7155, 0.326], ["O", 0.077, 0.2661, 0.8918], ["O", 0.2753, 0.403, 0.3468], ["O", 0.224, 0.5917, 0.8956], ["Al", 0.9967, 0.3438, 0.9892], ["O", 0.7359, 0.307, 0.081], ["B", 0.2703, 0.323, 0.2806], ["O", 0.3047, 0.0556, 0.5549], ["O", 0.9232, 0.6852, 0.9448], ["O", 0.1811, 0.9608, 0.947], ["B", 0.5438, 0.1173, 0.2392], ["O", 0.4519, 0.1117, 0.1776], ["B", 0.248, 0.5096, 0.8083], ["O", 0.9714, 0.1904, 0.0248], ["O", 0.3655, 0.2699, 0.8173], ["Al", 0.4925, 0.3564, 0.8234], ["O", 0.1258, 0.2177, 0.6733], ["O", 0.3409, 0.815, 0.3212], ["Al", 0.3738, 0.4958, 0.4153], ["Al", 0.3132, 0.1038, 0.2192], ["O", 0.905, 0.4088, 0.098], ["O", 0.5076, 0.3698, 0.1026], ["O", 0.624, 0.927, 0.7066], ["O", 0.5729, 0.6343, 0.776], ["O", 0.6455, 0.3887, 0.7953], ["B", 0.2979, 0.6967, 0.8812], ["Al", 0.225, 0.5285, 0.0283], ["O", 0.8712, 0.1399, 0.1882], ["O", 0.327, 0.0875, 0.3667], ["Al", 0.2009, 0.8389, 0.3499], ["B", 0.1776, 0.7277, 0.5387], ["O", 0.856, 0.3575, 0.2782], ["O", 0.7537, 0.8418, 0.8337], ["O", 0.9332, 0.6671, 0.1654], ["B", 0.602, 0.7474, 0.3875], ["B", 0.9431, 0.104, 0.1107], ["O", 0.7988, 0.8743, 0.5755], ["Al", 0.4349, 0.1455, 0.8667], ["Al", 0.1232, 0.9373, 0.0998], ["Al", 0.1447, 0.8745, 0.8281], ["O", 0.1204, 0.8358, 0.2251], ["O", 0.3537, 0.0666, 0.9559], ["O", 0.1171, 0.6701, 0.6158], ["O", 0.395, 0.6882, 0.9329], ["B", 0.7933, 0.6533, 0.415], ["O", 0.0271, 0.4563, 0.239], ["O", 0.3364, 0.5402, 0.7464], ["O", 0.1376, 0.7346, 0.4317], ["Al", 0.6436, 0.1528, 0.4501], ["B", 0.8424, 0.6298, 0.2175], ["O", 0.1552, 0.1582, 0.4464], ["Al", 0.7666, 0.2327, 0.2222], ["B", 0.802, 0.391, 0.0305], ["O", 0.4867, 0.0683, 0.7559], ["O", 0.8048, 0.4077, 0.7014], ["O", 0.0085, 0.8277, 0.8532], ["B", 0.0181, 0.1673, 0.9178], ["O", 0.8089, 0.4478, 0.5055], ["B", 0.6756, 0.6562, 0.7375], ["O", 0.3452, 0.4752, 0.0752], ["O", 0.8616, 0.3711, 0.9209], ["O", 0.6142, 0.8502, 0.43], ["O", 0.5431, 0.2326, 0.9242], ["O", 0.1071, 0.4327, 0.053], ["O", 0.7257, 0.0587, 0.527], ["O", 0.7313, 0.2396, 0.373], ["O", 0.4784, 0.4657, 0.9274], ["Al", 0.0642, 0.7192, 0.165], ["Al", 0.5212, 0.3428, 0.5457], ["Al", 0.2074, 0.266, 0.793], ["O", 0.9478, 0.2712, 0.4901], ["B", 0.6973, 0.584, 0.0618], ["O", 0.0773, 0.7864, 0.0335], ["O", 0.6315, 0.1722, 0.1813], ["O", 0.7451, 0.603, 0.163], ["O", 0.7926, 0.0204, 0.75], ["O", 0.4586, 0.404, 0.6724], ["O", 0.1943, 0.4145, 0.8114], ["O", 0.901, 0.7393, 0.6825], ["O", 0.348, 0.6183, 0.3468], ["Al", 0.8445, 0.0194, 0.614], ["Al", 0.4313, 0.0786, 0.4754], ["O", 0.5112, 0.2005, 0.5084], ["B", 0.7281, 0.9317, 0.7724], ["Al", 0.2317, 0.9296, 0.5804], ["B", 0.3722, 0.4828, 0.6516], ["B", 0.8606, 0.4553, 0.6045], ["B", 0.9277, 0.4077, 0.2112]]}, "structure_after_r2scan": {"lattice_angstrom": [[11.886, 0.013, -0.226], [0.013, 12.211, 0.167], [-0.226, 0.167, 11.875]], "sites_fractional": [["O", 0.6536, 0.3148, 0.6007], ["O", 0.7, 0.7092, 0.3699], ["O", 0.2171, 0.0189, 0.1669], ["O", 0.8597, 0.6096, 0.3294], ["Al", 0.6509, 0.9249, 0.5493], ["O", 0.1434, 0.9582, 0.7085], ["O", 0.2407, 0.7826, 0.8374], ["O", 0.9775, 0.0807, 0.6122], ["O", 0.2105, 0.1185, 0.8359], ["Al", 0.9837, 0.6482, 0.5933], ["B", 0.4442, 0.4332, 0.0323], ["B", 0.3911, 0.7193, 0.3463], ["B", 0.0901, 0.4924, 0.1511], ["B", 0.6969, 0.3635, 0.6894], ["Al", 0.7734, 0.4659, 0.8401], ["Al", 0.5219, 0.609, 0.8947], ["O", 0.1477, 0.5897, 0.1379], ["O", 0.9966, 0.089, 0.8544], ["Al", 0.8354, 0.3372, 0.427], ["Al", 0.0511, 0.198, 0.5422], ["O", 0.9499, 0.5151, 0.626], ["O", 0.1769, 0.9624, 0.4436], ["O", 0.4912, 0.4282, 0.4276], ["O", 0.7764, 0.6074, 0.7966], ["Al", 0.0806, 0.0897, 0.7342], ["B", 0.2248, 0.0753, 0.4468], ["O", 0.5145, 0.9976, 0.5777], ["O", 0.6148, 0.6307, 0.0091], ["O", 0.7057, 0.7114, 0.6338], ["O", 0.3103, 0.4807, 0.543], ["O", 0.2632, 0.8004, 0.591], ["Al", 0.593, 0.2589, 0.0616], ["O", 0.9895, 0.005, 0.1043], ["O", 0.5603, 0.0849, 0.3542], ["B", 0.0116, 0.7615, 0.9487], ["B", 0.2519, 0.0501, 0.9231], ["O", 0.7386, 0.4834, 0.992], ["B", 0.5383, 0.0003, 0.6938], ["O", 0.8595, 0.6972, 0.5014], ["O", 0.2631, 0.2439, 0.1987], ["Al", 0.8693, 0.7337, 0.8219], ["B", 0.8117, 0.7597, 0.5988], ["O", 0.5074, 0.7077, 0.3425], ["O", 0.0778, 0.2657, 0.8962], ["O", 0.2738, 0.4092, 0.3184], ["O", 0.2277, 0.5923, 0.8858], ["Al", 0.998, 0.3403, 0.9916], ["O", 0.7378, 0.3031, 0.0809], ["B", 0.2722, 0.3248, 0.2614], ["O", 0.301, 0.0591, 0.5622], ["O", 0.9474, 0.6712, 0.9375], ["O", 0.1808, 0.9635, 0.9539], ["B", 0.5447, 0.1176, 0.2433], ["O", 0.4498, 0.1106, 0.1813], ["B", 0.2488, 0.5084, 0.8041], ["O", 0.9746, 0.1892, 0.0304], ["O", 0.3648, 0.2663, 0.8157], ["Al", 0.4933, 0.3518, 0.8204], ["O", 0.1248, 0.2214, 0.6758], ["O", 0.3387, 0.8181, 0.3423], ["Al", 0.3639, 0.4948, 0.4067], ["Al", 0.3116, 0.1033, 0.2216], ["O", 0.9073, 0.4041, 0.0969], ["O", 0.5078, 0.3657, 0.0976], ["O", 0.6268, 0.9238, 0.7133], ["O", 0.5797, 0.6236, 0.7627], ["O", 0.6461, 0.3847, 0.7903], ["B", 0.2982, 0.6972, 0.8733], ["Al", 0.2209, 0.523, 0.0185], ["O", 0.8745, 0.1391, 0.1939], ["O", 0.3221, 0.0913, 0.3715], ["Al", 0.1967, 0.842, 0.3617], ["B", 0.1764, 0.7331, 0.5561], ["O", 0.8585, 0.3562, 0.2781], ["O", 0.758, 0.8254, 0.8368], ["O", 0.9337, 0.6766, 0.1647], ["B", 0.5976, 0.7601, 0.3872], ["B", 0.9437, 0.1027, 0.1164], ["O", 0.7975, 0.876, 0.5718], ["Al", 0.4359, 0.1431, 0.8694], ["Al", 0.1203, 0.936, 0.1054], ["Al", 0.1402, 0.8809, 0.8356], ["O", 0.1217, 0.8326, 0.2307], ["O", 0.3576, 0.0653, 0.9623], ["O", 0.123, 0.6651, 0.6296], ["O", 0.4038, 0.6866, 0.9087], ["B", 0.8013, 0.6711, 0.4012], ["O", 0.0288, 0.459, 0.2391], ["O", 0.3297, 0.5333, 0.7324], ["O", 0.1294, 0.7441, 0.4484], ["Al", 0.6428, 0.159, 0.4557], ["B", 0.8475, 0.6284, 0.2143], ["O", 0.148, 0.1591, 0.4468], ["Al", 0.7697, 0.2303, 0.2257], ["B", 0.8027, 0.3852, 0.0281], ["O", 0.492, 0.0625, 0.7678], ["O", 0.8042, 0.4105, 0.697], ["O", 0.0033, 0.8328, 0.8565], ["B", 0.0178, 0.169, 0.9222], ["O", 0.8014, 0.4525, 0.4993], ["B", 0.6825, 0.6511, 0.7285], ["O", 0.3465, 0.4751, 0.0659], ["O", 0.8614, 0.3662, 0.9191], ["O", 0.5927, 0.854, 0.4417], ["O", 0.5454, 0.2316, 0.9228], ["O", 0.1082, 0.429, 0.0556], ["O", 0.7228, 0.0612, 0.5351], ["O", 0.7319, 0.2416, 0.3757], ["O", 0.4783, 0.4624, 0.9187], ["Al", 0.0695, 0.7175, 0.1671], ["Al", 0.5165, 0.3444, 0.5408], ["Al", 0.2069, 0.2678, 0.7982], ["O", 0.948, 0.2838, 0.4963], ["B", 0.701, 0.5749, 0.0548], ["O", 0.0824, 0.7896, 0.0369], ["O", 0.6318, 0.1716, 0.1843], ["O", 0.755, 0.5895, 0.156], ["O", 0.8052, 0.0014, 0.7552], ["O", 0.4541, 0.3988, 0.6676], ["O", 0.1981, 0.4137, 0.8238], ["O", 0.9066, 0.7396, 0.679], ["O", 0.3334, 0.6229, 0.3507], ["Al", 0.8465, 0.0151, 0.6166], ["Al", 0.4267, 0.0838, 0.484], ["O", 0.5066, 0.2047, 0.5072], ["B", 0.7354, 0.9183, 0.778], ["Al", 0.2272, 0.9359, 0.5895], ["B", 0.362, 0.4712, 0.6423], ["B", 0.8574, 0.4603, 0.599], ["B", 0.93, 0.4067, 0.2115]]}, "run_times": ["r²SCAN and HSE06 on the channel's crystal in our DFT code (4 atoms): 11 s on 16 vCPUs (Intel Xeon).", "melt, quench and vibrations of the glass with PET-MAD, 6 runs (130 atoms): 977 to 2,703 s each on 4 vCPUs (AMD EPYC, Intel Xeon).", "r²SCAN relaxation of the glass in our DFT code, 6 runs (130 atoms): 220 to 573 s each on 16 vCPUs (AMD EPYC, Intel Xeon).", "levels of the glass in our DFT code, once with HSE06 and twice with dielectric-dependent PBE0, 6 runs (130 atoms): 246 to 554 s each on 16 vCPUs (AMD EPYC, Intel Xeon).", "melt and quench of the insulator on the channel with PET-MAD, 10 runs (312 atoms): 1,243 to 1,884 s each on 16 vCPUs (AMD EPYC).", "r²SCAN relaxation of the stack in our DFT code, 10 runs (402 atoms): 347 to 809 s each on 16 vCPUs (AMD EPYC, Intel Xeon)."]}